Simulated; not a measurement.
{"formula": "Gd2YMg3Rh2Pd", "space_group": "Amm2", "property": "Mössbauer parameters", "of": {"nucleus": "155Gd"}, "method": {"name": "r²SCAN", "program": "dft", "known_error": "In our tests its isomer shifts missed 17 measured ones by 0.02 mm/s on average, of a range of 0.7."}, "notes": ["The parameters are for atoms at rest. Velocities are for the γ ray of 86.5 keV. The coupling is eQVzz, for the ground level's tabulated quadrupole moment Q of +1270 mb (Stone, IAEA, INDC(NDS)-0833, 2021).", "The isomer shift is against a source in SmPd₃, from the density at the nucleus by a straight line that is fitted to the measured shifts of 17 sites. Thirteen of those sites are in closely related silicides, and none is in an oxide. In our tests on three metals, Vzz was 0.4 to 1.6 times the measured one.", "Spin–orbit coupling is left out, which can move the gradients at and beside Gd. In our tests it moved some heavy elements' by next to nothing, and Bi's in Bi₂Se₃ by over half.", "The gradients are those of the magnetic state, whose order, uneven filling of the orbitals or slight distortion can give a site a gradient or an asymmetry that the structure's symmetry forbids.", "The remaining notes are on the crystal's structure and ground state.", "r²SCAN can choose the wrong magnetic order in a metal."], "caution": "The crystal's structure or ground state is in some doubt; see the notes after the results.", "structure": {"cell": {"a": 4.026, "b": 12.783, "c": 7.369}, "sites": [["Gd", "4d", 0, 0.2089, 0], ["Y", "2a", 0, 0, 0.374], ["Mg", "2b", 0.5, 0, 0.0377], ["Mg", "4e", 0.5, 0.1216, 0.6674], ["Rh", "4e", 0.5, 0.1673, 0.291], ["Pd", "2a", 0, 0, 0.7907]], "relaxed_in": "r²SCAN", "starting_structure": "a calculated one from the Open Quantum Materials Database"}, "values": {"sites": {"Gd": {"isomer_shift_mm_per_s": 0.16, "quadrupole_coupling_mm_per_s": 2.0, "Vzz_1e21_V_per_m2": 4.55, "asymmetry": 0.63, "Vzz_axis": "towards a neighbouring Pd"}}}, "ground_state": {"method": "r²SCAN", "program": "dft", "energy_above_hull_meV_per_atom": 0, "magnetic_order": "antiferromagnetic", "kind_of_order_is_decided_in_this_method": false}, "notes_on_the_results": {"notes": ["No hyperfine field is given, since in our tests at Eu and Gd its contact part was 3 to 8 times the whole measured field.", "The remaining notes are on the crystal's structure and ground state.", "The magnetic order is undecided, since the lowest states are too close to rank with confidence."]}, "run_times": {"this_property": ["r²SCAN single point with electric field gradients, 2 runs (18 atoms, spin-polarised): 2.4 min (240 k-points) and 3.1 min (480 k-points) on 16 vCPUs (Intel Xeon)."]}}